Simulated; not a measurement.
{"formula": "Ag2SiSe3", "space_group": "Cc", "property": "refractive index and optical absorption", "method": {"name": "r²SCAN+rVV10 by independent particles, moved to HSE06's gap, without excitons, local fields, phonons or spin–orbit coupling", "program": "dft", "known_error": "In our tests on 54 crystals with direct gaps over 1.2 eV, it missed the refractive index measured below the gap by 3% on average, while Abbe numbers were about a quarter too high, and absorption near the edge was often only half the measured."}, "notes": ["The onsets share the error of HSE06's gap. In our tests on 80 compounds of Cu or Ag, HSE06 missed the measured gap by 0.35 eV on average, and was usually too narrow.", "The remaining notes are on the crystal's structure and ground state.", "r²SCAN+rVV10 puts Cu's and Ag's filled d levels too high, so such a compound's gap is typically 0.6 to 1.1 eV too narrow, and can close."], "caution": "The crystal's structure or ground state is in some doubt; see the notes after the results.", "structure": {"cell": {"a": 6.525, "b": 12.855, "c": 6.593, "beta": 91.05}, "sites": [["Ag", "4a", 0.1171, 0.1327, 0.1661], ["Ag", "4a", 0, 0.2659, 0.5], ["Si", "4a", 0.5052, 0.0734, 0.5328], ["Se", "4a", 0.1658, 0.439, 0.3517], ["Se", "4a", 0.1146, 0.2755, 0.8966], ["Se", "4a", 0.1638, 0.0666, 0.5377]], "relaxed_in": "r²SCAN+rVV10", "starting_structure": "a calculated one from the Open Quantum Materials Database"}, "values": {"refractive_index_at_long_wavelengths": 2.74, "electronic_permittivity": 7.51, "refractive_index_at_589_nm": 3.04, "refractive_index_at_589_nm_by_polarisation": {"at 9° from a": 2.87, "nearly perpendicular to the ab plane": 3.11, "along b": 3.13}, "birefringence_at_long_wavelengths": 0.178, "birefringence_at_589_nm": 0.258, "abbe_number": null, "onset_of_direct_absorption_at_1_per_μm_eV": 2.31, "onset_above_band_gap_eV": 0.32, "onset_of_direct_absorption_at_10_per_μm_eV": 2.94, "direct_absorption_at_589_nm_per_μm": 0, "efficiency_of_an_ideal_solar_cell_0.5_μm_thick_by_direct_absorption_percent": 13.7}, "ground_state": {"method": "r²SCAN+rVV10", "program": "dft", "energy_above_hull_meV_per_atom": 10, "magnetic_order": "none"}, "notes_on_the_results": {"notes": ["Every transition is moved up by 0.53 eV, which makes the least direct gap 2.19 eV, as in HSE06. The band gap in HSE06 is 1.99 eV, and without phonons nothing is absorbed between the two.", "The transition across r²SCAN+rVV10's least direct gap, at Γ, is allowed: its Kane energy 2|p|²/m is 1.43 eV, as a mean over polarisations.", "Some polarisation reaches 1 per μm at 2.21 eV, and at 2.58 eV all of them do, a spread of 0.36 eV. The first polarisation lies along c and the last along a, 90° apart.", "Up to 9 eV, the mean ε₂, smoothed, has a peak of 10 at 4.6 eV.", "The mean index rises by 0.3100 from 656 to 486 nm, for an Abbe number of 6.6, which doesn't count, since the crystal absorbs at or near those wavelengths.", "Sunlight (AM1.5G) offers 14.8 mA/cm² above the band gap of 1.99 eV, of which a film 500 nm thick on a mirror, with no reflection at its front, absorbs 8.9 by direct transitions. With only the radiative loss of a perfect absorber with that gap, a film's efficiency would be 13.7%.", "The remaining notes are on the crystal's structure and ground state.", "The crystal's relaxation moved far from the starting structure."]}, "run_times": {"this_property": ["HSE06 single point with band energies (12 atoms, 4×4×4 k-mesh, bands at 3 k-points): 76 s on 16 vCPUs (AMD EPYC).", "r²SCAN+rVV10 single point with independent-particle optics, 2 runs (12 atoms, 72 k-points): 59 s (1 k-point for the optics, 21 empty bands) and 10 min (52 empty bands) on 4 vCPUs (AMD EPYC).", "Together these used 65 vCPU-minutes."]}}